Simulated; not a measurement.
{"material": "amorphous Hf₄₈La₂₉Al₂₃ oxide", "family": "amorphous high-κ oxides", "design": {"base": "Hf", "second": "La", "second_percent": 29, "third": "Al", "third_percent": 23, "fourth": null, "fourth_percent": 0, "nitrogen": 0}, "nominal_atomic_percent": {"Al": 8.39, "Hf": 17.52, "La": 10.58, "O": 63.5}, "method": "One cell of this glass, which learned potentials quenched from the melt and DFT then relaxed. One cell's values scatter about the glass's. Springs kept the hot anions from pairing. So fast a quench leaves more disorder than a real glass has, and the composition may really crystallise or unmix. VASP then calculated the cells in r²SCAN+rVV10 at one k-point, without spin. A learned potential proposes how the ions follow a strain or a field, and directions in which it slides are pinned. That can leave one cell's modulus a fifth too high. The moduli are Voigt's averages, an upper bound. Neighbours are counted within 1.32 times the cation's usual distance to its three nearest anions, and their means are over the cations. The mean bond length averages each kind of bond's median. The formation energy is from the elements' crystals and molecules, with no correction. The electrons' responses are plain r²SCAN's. The spectrum is of independent electrons on a finer mesh, with the empty bands raised by HSE06's shift. Tauc's line is fitted where α is 30,000 to 200,000 per cm, and no gap is given where it ends well below the cells' lowest transitions. The index is at 633 nm, from ε∞ in a finite field, with that spectrum's dispersion.", "check_against_measurements": {"summary": "Against measurements on dense films and bulk glasses of oxides and oxynitrides, this method's mean error, and its root-mean-square error in a change, were: density 1% low and 5% (45 cases); Young's modulus 18% low and 21% (29 cases); index 1% high and 3% (34 cases); dielectric constant κ 3% low and 37% (76 cases); Tauc gap 13% low and 23% (31 cases, and 1 with no value). Over amorphous materials of all sorts, they were 1% high and 2% for 50 bond lengths, and 1% high and 13% for 53 coordination numbers. No formation energy or thermal conductivity was compared.", "properties": {"density": {"bar": "met", "least_change_taken_as_resolved": "12%"}, "Young's modulus": {"bar": "missed, with an error in a change of 21% (23% among films), against a bar of 11% and 64% for predicting no change", "least_change_taken_as_resolved": "26%"}, "refractive index": {"bar": "missed, with an error in a change of 4.1% among films, against a bar of 3.5% and 19% for predicting no change", "least_change_taken_as_resolved": "7%"}, "dielectric constant κ": {"bar": "missed, with an error in a change of 37% (45% among films), against a bar of 15% and 90% for predicting no change", "least_change_taken_as_resolved": "57%"}, "Tauc gap": {"bar": "missed, with an error in a change of 23%, against a bar of 9% and 39% for predicting no change", "least_change_taken_as_resolved": "26%"}, "mean bond length": {"bar": "missed, with an error in a change of 2.7% among films, against a bar of 2% and 22% for predicting no change", "least_change_taken_as_resolved": "4%"}, "mean coordination number": {"bar": "missed, with an error in a change of 13% (15% among films), against a bar of 10% and 69% for predicting no change", "least_change_taken_as_resolved": "17%"}}}, "atoms_in_the_cell": {"Al": 8, "Hf": 17, "La": 10, "O": 61}, "density_g_per_cm3": 7.539, "youngs_modulus_gpa": 136.408, "mean_coordination": 6.286, "mean_bond_length_angstrom": 2.209, "formation_energy_ev_per_atom": -3.663, "static_dielectric_constant": 18.274, "refractive_index": 2.023, "tauc_gap_ev": 5.481, "bulk_modulus_gpa": 114.199, "shear_modulus_gpa": 52.428, "electronic_dielectric_constant": 3.986, "hse06_gap_between_levels_at_gamma_ev": 5.159, "failures": [], "structure_from_the_learned_potential": {"cubic_cell_side_angstrom": 10.805, "positions_angstrom": {"Al": [[6.386, 5.375, 1.234], [5.257, 8.024, 3.043], [3.769, 5.878, 10.399], [1.972, 3.685, 0.874], [4.606, 3.641, 5.295], [7.122, 9.943, 8.765], [2.359, 0.949, 10.202], [5.554, 9.798, 6.081]], "Hf": [[8.444, 7.869, 6.9], [3.219, 10.204, 3.428], [2.567, 0.716, 7.022], [8.305, 4.512, 7.691], [0.231, 2.734, 9.134], [8.226, 9.381, 3.829], [8.179, 1.66, 10.186], [5.354, 10.348, 0.969], [0.619, 8.966, 6.042], [1.801, 2.428, 4.265], [10.607, 10.181, 9.167], [2.718, 5.212, 3.165], [6.204, 1.824, 6.801], [2.349, 4.251, 7.043], [5.279, 5.818, 7.829], [10.706, 5.633, 4.863], [3.274, 7.488, 5.612]], "La": [[8.52, 8.138, 0.362], [4.799, 2.759, 9.835], [10.355, 0.474, 1.844], [1.331, 8.005, 1.538], [6.707, 1.956, 2.917], [9.485, 4.63, 1.227], [9.569, 1.23, 5.797], [7.297, 5.51, 4.355], [3.804, 8.868, 8.921], [0.52, 6.478, 9.075]], "O": [[6.539, 0.388, 5.479], [1.758, 10.441, 2.164], [0.224, 8.543, 7.966], [8.704, 9.125, 8.678], [9.274, 4.627, 5.91], [5.054, 6.813, 9.517], [5.085, 4.709, 0.251], [3.92, 6.718, 3.781], [1.417, 3.529, 2.507], [8.037, 2.572, 6.891], [6.652, 9.252, 2.443], [9.373, 5.484, 3.417], [2.341, 2.144, 8.671], [9.316, 9.64, 5.693], [7.055, 4.144, 2.328], [4.721, 0.585, 2.618], [0.621, 1.193, 10.54], [10.147, 7.313, 5.712], [2.8, 5.279, 1.123], [3.748, 3.494, 3.801], [2.557, 7.254, 10.235], [1.111, 6.343, 3.295], [6.271, 3.974, 8.222], [8.471, 0.559, 3.546], [4.654, 7.591, 7.012], [0.09, 9.207, 0.021], [1.53, 2.441, 6.308], [6.255, 3.228, 5.066], [4.764, 9.029, 4.629], [0.654, 0.074, 6.568], [2.609, 9.147, 6.736], [9.119, 6.366, 8.224], [7.073, 6.089, 6.883], [1.854, 6.374, 6.578], [6.267, 9.373, 10.195], [10.443, 6.672, 0.454], [9.044, 3.51, 9.405], [1.932, 10.503, 8.903], [1.641, 4.43, 4.956], [9.81, 1.208, 8.509], [3.919, 0.08, 10.478], [4.098, 8.864, 1.934], [7.763, 5.951, 0.345], [9.584, 8.919, 2.516], [6.709, 9.111, 7.248], [8.899, 2.291, 1.135], [0.089, 1.624, 3.926], [0.651, 4.022, 10.617], [0.57, 4.339, 7.923], [6.111, 6.611, 2.459], [2.989, 2.395, 0.378], [4.573, 0.029, 7.208], [6.373, 1.396, 0.474], [8.849, 10.709, 10.636], [2.872, 0.775, 4.86], [1.937, 8.718, 4.38], [6.821, 0.918, 8.624], [4.17, 2.615, 6.69], [4.176, 5.159, 6.099], [7.5, 7.831, 4.932], [3.451, 4.858, 8.792]]}}, "structure_relaxed_by_dft": {"cubic_cell_side_angstrom": 10.734, "positions_angstrom": {"Al": [[6.358, 5.311, 1.214], [5.294, 7.985, 3.054], [3.765, 5.812, 10.359], [1.957, 3.663, 0.909], [4.553, 3.672, 5.223], [7.125, 9.928, 8.735], [2.295, 0.593, 10.731], [5.531, 9.837, 6.014]], "Hf": [[8.262, 7.806, 6.88], [3.213, 10.195, 3.283], [2.507, 0.626, 6.974], [8.231, 4.481, 7.663], [0.298, 2.703, 9.081], [8.226, 9.308, 3.83], [8.157, 1.693, 10.089], [5.478, 10.273, 0.993], [0.548, 8.788, 6.001], [1.801, 2.399, 4.223], [10.598, 10.13, 9.025], [2.717, 5.193, 3.194], [6.154, 1.893, 6.796], [2.396, 3.917, 7.091], [5.169, 5.738, 7.777], [10.713, 5.622, 4.949], [3.239, 7.606, 5.484]], "La": [[8.49, 8.036, 0.325], [4.694, 2.575, 9.838], [10.225, 0.421, 1.782], [1.307, 7.913, 1.535], [6.664, 1.962, 2.983], [9.464, 4.565, 1.274], [9.589, 1.25, 5.782], [7.333, 5.504, 4.321], [3.886, 8.834, 8.904], [0.547, 6.396, 9.048]], "O": [[6.52, 0.474, 5.435], [1.975, 10.571, 1.691], [0.311, 8.405, 7.948], [8.682, 9.102, 8.523], [9.243, 4.573, 5.915], [5.067, 6.725, 9.482], [5.054, 4.602, 0.263], [3.954, 6.704, 3.757], [1.345, 3.562, 2.526], [8.013, 2.54, 6.862], [6.67, 9.196, 2.42], [9.394, 5.418, 3.441], [2.293, 2.289, 8.44], [9.245, 9.595, 5.651], [7.057, 4.121, 2.336], [4.756, 0.621, 2.604], [0.585, 1.18, 10.465], [9.814, 7.267, 5.628], [2.8, 5.247, 1.155], [3.744, 3.449, 3.717], [2.576, 7.213, 10.188], [1.126, 6.318, 3.317], [6.151, 3.852, 8.114], [8.43, 0.536, 3.514], [4.497, 7.486, 6.997], [0.081, 9.126, 10.715], [1.324, 2.272, 6.195], [6.223, 3.322, 5.08], [4.695, 9.072, 4.581], [0.552, 10.68, 6.794], [2.599, 9.229, 6.607], [9.009, 6.355, 8.214], [6.97, 6.029, 6.838], [1.518, 6.783, 6.095], [6.273, 9.26, 10.125], [10.417, 6.591, 0.479], [8.998, 3.532, 9.359], [2.009, 10.463, 9.011], [1.687, 4.369, 5.017], [9.721, 1.244, 8.47], [4.011, 0.063, 10.479], [4.132, 8.816, 1.93], [7.748, 5.858, 0.32], [9.571, 8.817, 2.496], [6.569, 9.087, 7.253], [8.879, 2.25, 1.133], [0.19, 1.423, 3.817], [0.686, 4.026, 10.535], [0.596, 4.339, 7.814], [6.118, 6.582, 2.405], [2.888, 2.294, 0.446], [4.548, 0.099, 7.177], [6.364, 1.409, 0.506], [8.724, 10.617, 10.501], [2.874, 0.758, 4.789], [1.87, 8.85, 4.177], [6.739, 0.949, 8.608], [4.064, 2.574, 6.538], [3.998, 5.098, 6.108], [7.217, 7.877, 4.889], [3.382, 4.83, 8.768]]}}, "run_times": ["melt and quench on the learned potential PET-MAD-S 1.6 (with VASP's single points, to correct its pressure), 6 runs (96 to 104 atoms): 4,519 to 7,268 s each on 4 vCPUs (AMD EPYC, Intel Xeon).", "r²SCAN+rVV10 relaxation in VASP, 6 runs (96 to 104 atoms): 409 to 1,961 s each on 16 vCPUs (AMD EPYC, Intel Xeon).", "r²SCAN response to a field in VASP, 4 runs (96 to 104 atoms): 1,260 to 3,441 s each on 16 vCPUs (AMD EPYC).", "r²SCAN+rVV10 force constants in VASP, 4 runs (96 to 104 atoms): 1,060 to 1,599 s each on 16 vCPUs (AMD EPYC).", "r²SCAN+rVV10 elastic constants in VASP, 6 runs (96 to 104 atoms): 1,046 to 2,458 s each on 16 vCPUs (AMD EPYC, Intel Xeon).", "HSE06 levels in VASP, 4 runs (96 to 104 atoms): 301 to 521 s each on 16 vCPUs (AMD EPYC, Intel Xeon).", "r²SCAN optical spectrum in VASP, 4 runs (96 to 104 atoms): 544 to 1,305 s each on 16 vCPUs (AMD EPYC, Intel Xeon)."]}